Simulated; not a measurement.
{"formula": "Li2MnSiO4", "space_group": "Pc", "property": "phonon spectrum", "method": {"name": "harmonic phonons by finite displacements in r²SCAN+U", "program": "The DFT code for the forces and phonopy 4.13 for the interpolation, with our own scripts for the force constants and sums", "known_error": "In our tests of r²SCAN on magnetic insulators, mostly with a U, the highest optical frequency at Γ, without any longitudinal shift, was typically 1% from the measured one and at worst 35% (17 crystals), and the entropy, which lacks the spins' part, up to 22% too low (4)."}, "notes": ["The force constants are from frozen waves at 8 distinct wavevectors, on a superlattice that is at least 9 Å across.", "The LO–TO splitting is from Born charges and ε∞ found by perturbation theory with PBEsol+U, on the crystal as relaxed in PBEsol+U, with a U of 3.9 eV on Mn, so the longitudinal modes and the highest frequency are less sure than the rest.", "The optical frequencies at Γ are without the shift of the longitudinal modes.", "On a superlattice under 10 Å across the displacements may be off by 5% or more, since it has few of the long waves on which they rest.", "The sums over the modes are given whether or not the crystal survives to each temperature, and leave out anharmonicity, thermal expansion and the spins' part.", "An instability between the calculated wavevectors could be missed, as could a weak one to a uniform strain.", "The Debye temperature is that of a Debye spectrum with the same mean frequency, and can lie far from the usual one, which rests on the sound waves.", "The dispersion's lines are in the reciprocal axes of the conventional cell, and run from Γ up to the wave that doubles the primitive cell. A point with * is interpolated, which is least sure for the lowest branches, and can make a real mode imaginary. At ζ = 0 the longitudinal modes have their shift for that direction. On a superlattice under 10 Å across, a low mode with * can be off by half or more, as one was in our test of HfVGe.", "Wavevectors q are in the reciprocal axes of the conventional cell.", "The remaining notes are on the crystal's structure and ground state.", "In our tests on oxides of divalent Mn or Ni, the gap in r²SCAN with a U was mostly too narrow, by up to 1.8 eV.", "r²SCAN+U can choose the wrong magnetic order, or give one to a crystal that really has none."], "values": {"has_imaginary_modes": false, "highest_frequency_cm-1": 1001, "optical_frequencies_at_gamma_cm-1": [125, 134, 147, 166, 182, 219, 227, 240, 245, 275, 297, 320, 333, 343, 359, 366, 379, 380, 387, 394, 398, 405, 410, 430, 431, 447, 455, 471, 478, 500, 507, 512, 519, 532, 561, 565, 598, 823, 826, 860, 876, 886, 891, 900, 922], "highest_longitudinal_frequency_at_gamma_cm-1": 998, "frequencies_at_zone_boundary_cm-1": {"q = (0, 1/2, 0)": [71, 99, 111, 117, 136, 145, 180, 182, 201, 206, 240, 241, 280, 292, 311, 318, 347, 350, 361, 375, 377, 397, 398, 404, 412, 417, 427, 443, 445, 457, 477, 487, 503, 508, 515, 540, 547, 557, 593, 602, 822, 833, 866, 881, 886, 895, 909, 1001], "q = (0, 0, 1/2)": [94, 94, 100, 100, 141, 141, 180, 180, 222, 222, 244, 244, 293, 293, 320, 320, 355, 355, 374, 374, 388, 388, 402, 402, 413, 413, 433, 433, 450, 450, 473, 473, 500, 500, 530, 530, 550, 550, 603, 603, 824, 824, 873, 873, 899, 899, 944, 944], "q = (1/2, 0, 1/2)": [100, 100, 106, 106, 121, 121, 173, 173, 192, 192, 234, 234, 282, 282, 311, 311, 339, 339, 365, 365, 371, 371, 417, 417, 427, 427, 440, 440, 460, 460, 482, 482, 507, 507, 529, 529, 572, 572, 593, 593, 829, 829, 879, 879, 892, 892, 950, 950], "q = (1/2, 0, 0)": [109, 109, 114, 118, 132, 138, 178, 182, 190, 199, 243, 250, 273, 287, 296, 310, 330, 344, 361, 371, 382, 389, 414, 420, 421, 429, 437, 446, 450, 459, 461, 479, 503, 508, 532, 539, 568, 574, 593, 595, 826, 829, 880, 884, 891, 901, 935, 953], "q = (1/2, 1/2, 1/2)": [111, 111, 121, 121, 146, 146, 178, 178, 188, 188, 237, 237, 286, 286, 294, 294, 324, 324, 356, 356, 375, 375, 406, 406, 427, 427, 440, 440, 464, 464, 480, 480, 515, 515, 545, 545, 571, 571, 584, 584, 829, 829, 878, 878, 906, 906, 949, 949], "q = (0, 1/2, 1/2)": [111, 111, 119, 119, 145, 145, 176, 176, 218, 218, 248, 248, 294, 294, 307, 307, 347, 347, 370, 370, 393, 393, 398, 398, 413, 413, 435, 435, 447, 447, 470, 470, 510, 510, 533, 533, 544, 544, 602, 602, 827, 827, 870, 870, 887, 887, 959, 959], "q = (1/2, 1/2, 0)": [112, 112, 137, 138, 142, 144, 184, 185, 196, 203, 236, 254, 281, 287, 294, 296, 322, 323, 347, 360, 378, 396, 408, 418, 426, 428, 442, 448, 453, 462, 475, 480, 482, 500, 534, 550, 554, 571, 584, 607, 831, 831, 888, 894, 905, 918, 925, 934]}, "dispersion_cm-1": {"(ζ, 0, 0)": {"ζ = 0": [0, 0, 0, 125, 134, 147, 166, 184, 219, 231, 240, 251, 276, 297, 320, 333, 343, 360, 366, 379, 385, 388, 394, 405, 409, 419, 430, 447, 454, 471, 478, 478, 500, 507, 512, 522, 540, 565, 598, 598, 823, 826, 861, 884, 886, 900, 922, 972], "ζ = 1/4*": [77, 80, 116, 119, 134, 134, 179, 183, 195, 217, 235, 237, 272, 295, 312, 323, 339, 345, 368, 371, 380, 387, 405, 420, 421, 430, 437, 445, 449, 462, 463, 478, 504, 512, 519, 532, 550, 569, 595, 596, 824, 828, 871, 885, 886, 911, 920, 964], "ζ = 1/2": [109, 109, 114, 118, 132, 138, 178, 182, 190, 199, 243, 250, 273, 287, 296, 310, 330, 344, 361, 371, 382, 389, 414, 420, 421, 429, 437, 446, 450, 459, 461, 479, 503, 508, 532, 539, 568, 574, 593, 595, 826, 829, 880, 884, 891, 901, 935, 953]}, "(0, ζ, 0)": {"ζ = 0": [0, 0, 0, 125, 134, 147, 167, 182, 223, 227, 240, 245, 275, 300, 325, 333, 344, 359, 369, 379, 380, 387, 398, 405, 405, 410, 431, 446, 450, 455, 471, 496, 500, 510, 519, 532, 552, 561, 571, 605, 823, 827, 860, 876, 889, 891, 915, 998], "ζ = 1/4*": [49, 55, 103, 122, 137, 143, 170, 180, 208, 221, 238, 244, 270, 288, 316, 336, 344, 361, 368, 373, 380, 395, 397, 402, 413, 415, 423, 445, 446, 458, 479, 484, 502, 506, 518, 537, 548, 559, 585, 604, 822, 830, 862, 880, 886, 893, 911, 999], "ζ = 1/2": [71, 99, 111, 117, 136, 145, 180, 182, 201, 206, 240, 241, 280, 292, 311, 318, 347, 350, 361, 375, 377, 397, 398, 404, 412, 417, 427, 443, 445, 457, 477, 487, 503, 508, 515, 540, 547, 557, 593, 602, 822, 833, 866, 881, 886, 895, 909, 1001]}, "(0, 0, ζ)": {"ζ = 0": [0, 0, 0, 125, 134, 147, 166, 190, 219, 227, 240, 246, 275, 297, 320, 333, 343, 360, 366, 379, 387, 394, 398, 404, 409, 417, 430, 432, 447, 457, 478, 485, 500, 507, 512, 520, 555, 565, 598, 600, 823, 826, 873, 886, 889, 900, 922, 953], "ζ = 1/4*": [48, 51, 81, 129, 131, 145, 179, 182, 218, 226, 237, 248, 285, 294, 320, 328, 350, 356, 370, 380, 383, 392, 394, 406, 411, 418, 432, 433, 448, 455, 475, 478, 498, 505, 518, 527, 553, 560, 600, 602, 824, 825, 873, 879, 892, 904, 929, 952], "ζ = 1/2": [94, 94, 100, 100, 141, 141, 180, 180, 222, 222, 244, 244, 293, 293, 320, 320, 355, 355, 374, 374, 388, 388, 402, 402, 413, 413, 433, 433, 450, 450, 473, 473, 500, 500, 530, 530, 550, 550, 603, 603, 824, 824, 873, 873, 899, 899, 944, 944]}}, "density_of_states": {"bin_width_cm-1": 100, "percent_of_modes": [3, 15, 12, 17, 21, 14, 1, 0, 11, 6, 0]}, "mean_frequency_cm-1": 442, "mean_frequency_by_element_cm-1": {"Li": 413, "Mn": 203, "Si": 578, "O": 481}, "debye_temperature_of_the_mean_frequency_K": 847, "widest_gap_cm-1": 212, "branch_groups": [{"branches": 6, "range_cm-1": [0, 153], "kinetic_energy_percent": {"Mn": 58, "O": 29}}, {"branches": 6, "range_cm-1": [166, 254], "kinetic_energy_percent": {"O": 59, "Mn": 16, "Si": 16}}, {"branches": 28, "range_cm-1": [267, 609], "kinetic_energy_percent": {"O": 48, "Li": 40}}, {"branches": 2, "range_cm-1": [821, 833], "kinetic_energy_percent": {"O": 95}}, {"branches": 6, "range_cm-1": [860, 1001], "kinetic_energy_percent": {"O": 56, "Si": 44}}], "zero_point_energy_meV_per_atom": 82.1, "vibrational_free_energy_meV_per_atom": {"50 K": 82, "100 K": 81, "200 K": 75, "298 K": 62, "600 K": -9, "1000 K": -156}, "vibrational_entropy_J_per_K_mol_atoms": {"50 K": 0.7, "100 K": 3.0, "200 K": 9.2, "298 K": 15.2, "600 K": 29.3, "1000 K": 41.1}, "isochoric_heat_capacity_J_per_K_mol_atoms": {"50 K": 1.7, "100 K": 5.5, "200 K": 12.8, "298 K": 17.2, "600 K": 22.3, "1000 K": 23.9}, "isochoric_specific_heat_at_298_K_J_per_g_K": 0.854, "mean_on_site_force_constant_N_per_m": {"Li": 74, "Mn": 185, "Si": 719, "O": 277}, "rms_displacement_along_one_axis_at_298_K_Å": {"Li": 0.106, "Mn": 0.088, "Si": 0.072, "O": 0.088}, "rms_displacement_along_one_axis_at_0_K_Å": {"Li": 0.08, "Mn": 0.045, "Si": 0.042, "O": 0.056}, "rms_displacement_by_axis_at_298_K_Å": {"Li": {"a": 0.108, "b": 0.106, "c": 0.105}, "Mn": {"a": 0.093, "b": 0.082, "c": 0.091}, "Si": {"a": 0.073, "b": 0.069, "c": 0.073}, "O": {"a": 0.089, "b": 0.086, "c": 0.088}}}, "structure": {"cell": {"a": 4.995, "b": 5.44, "c": 8.005, "beta": 128.49}, "sites": [["Li", "2a", 0, 0.1521, 0], ["Li", "2a", 0.2518, 0.317, 0.7523], ["Mn", "2a", 0.7469, 0.3353, 0.2455], ["Si", "2a", 0.4947, 0.1694, 0.5008], ["O", "2a", 0.1732, 0.1722, 0.5067], ["O", "2a", 0.3752, 0.3209, 0.286], ["O", "2a", 0.5986, 0.1134, 0.9939], ["O", "2a", 0.8241, 0.3042, 0.717]], "relaxed_in": "r²SCAN+U (U = 1.7 eV on Mn)", "starting_structure": "a calculated one from the Materials Cloud three-dimensional crystals database, as copied in the data set Massive Atomic Diversity"}, "ground_state": {"method": "r²SCAN+U", "program": "dft", "energy_above_hull_meV_per_atom": 7, "magnetic_order": "antiferromagnetic"}, "notes_on_the_results": {"notes": ["The zone's boundary is listed only where a wave doubles the cell. The softest mode there has 44% of its kinetic energy on Mn, 35% on O and 15% on Si. Mn moves furthest.", "The forces are those of its calculated antiferromagnetic order at 0 K.", "The remaining notes are on the crystal's structure and ground state.", "The crystal lies 7 meV per atom above another structure of this formula, a measured one (COD 2236685) in space group Pmn2_1."]}, "run_times": {"this_property": ["r²SCAN+U single point, 217 runs (spin-polarised): from 8 s (32 atoms, 32 k-points) to 49 s (64 atoms, 16 k-points) on 16 vCPUs, summing to 71 min.", "PBEsol+U single point (32 atoms, 3×3×3 k-mesh, spin-polarised): 22 s on 4 vCPUs (Intel Xeon).", "PBEsol+U single point (32 atoms, 5×5×5 k-mesh, spin-polarised): 22 s on 16 vCPUs (AMD EPYC).", "PBEsol+U relaxation (32 atoms, 3×3×3 k-mesh, spin-polarised, 5 steps): 12 s on 16 vCPUs (AMD EPYC).", "PBEsol+U single point with band energies, 3 runs (32 atoms, 5×5×5 k-mesh, spin-polarised): from 22 s (bands at 11 k-points) to 35 s (bands at 73 k-points) on 16 vCPUs (AMD EPYC), summing to 90 s.", "PBEsol+U DFPT permittivity and Born charges with their ground state (32 atoms, 3×3×3 k-mesh, further k-points of its own for the field's response, spin-polarised): 39 s on 16 vCPUs (AMD EPYC).", "phonopy, phonon spectrum and thermal properties from given force constants (16 atoms): 5 s on 4 vCPUs (AMD EPYC).", "phonopy, phonon density of states from given force constants (16 atoms): 3 s on 4 vCPUs (AMD EPYC).", "phonopy, phonon dispersion from given force constants (16 atoms): 1 s on 4 vCPUs (AMD EPYC).", "Together these used 20 vCPU-hours."]}}